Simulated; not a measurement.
{"formula": "SrCl2", "space_group": "Fm-3m", "property": "relaxed structure and ground state", "method": {"name": "rVV10", "program": "VASP 6.6.1", "in_general": "The crystal is relaxed with density functional theory in VASP, a plane-wave PAW code, using rVV10, a nonlocal van der Waals functional, with spin. DFT starts from a learned potential's guess (PET-MAD or PET-OMat) where that lies near the starting structure, and from the starting structure too where the guess goes far. A few collinear magnetic orders are tried wherever a moment survives, and the relaxation keeps the starting symmetry unless such an order lowers it. All this is at 0 K, for perfectly ordered crystals, without zero-point energy, spin–orbit coupling or a Hubbard U. VASP gives the energies, forces and stresses, and our own optimiser moves the atoms and the cell, with the stress corrected for the finite cutoff."}, "structure": {"cell": {"a": 6.984}, "sites": [["Sr", "4a", 0, 0, 0], ["Cl", "8c", 0.25, 0.25, 0.25]], "relaxed_in": "rVV10", "starting_structure": "a measured one from the Crystallography Open Database", "before_relaxation": {"space_group": "Fm-3m", "cell": {"a": 6.971}, "sites": [["Sr", "4a", 0, 0, 0], ["Cl", "8c", 0.25, 0.25, 0.25]]}}, "values": {"volume_Å3_per_atom": 28.38, "density_g_per_cm3": 3.09, "formation_energy_eV_per_atom": -2.746, "band_gap_eV": 4.87, "least_direct_gap_eV": 5.2, "magnetic_order": "none"}, "measured": ["Measured at an unlisted temperature: a = 6.971 Å (Brauer and Müller, Zeitschrift für anorganische und allgemeine Chemie 295, 218, 1958; COD 1541509). The relaxed volume is 0.6% larger."], "notes_on_the_results": {"notes": ["Relaxed SrCl₂: space group Fm-3m, 3 atoms in the primitive cell, 28.38 Å³ per atom, 3.09 g/cm³", "Neighbours: Sr has 8 Cl at 3.02 Å [SrCl₈ cube]. Cl has 4 Sr at 3.02 Å.", "Formation energy: −2.746 eV per atom, from fcc Sr (space group Fm-3m) and Cl₂ molecules.", "Magnetism: no moments survive from a start with parallel spins.", "Band gap (rVV10): 4.87 eV, indirect, from X to Γ. The least direct gap is 5.20 eV, at X."]}, "run_times": {"this_calculation": ["VASP, rVV10 single point, 2 runs (3 atoms): 13 s (4×4×4 k-mesh, spin-polarised, light settings) and 26 s (6×6×6 k-mesh) on 16 vCPUs (AMD EPYC).", "The learned potential PET-OMat, finite-difference Hessian to precondition DFT's relaxation (3 atoms): 6 s on 4 vCPUs (AMD EPYC).", "VASP, rVV10 relaxation (3 atoms, 4×4×4 k-mesh, 3 steps): 32 s on 16 vCPUs (AMD EPYC).", "VASP, rVV10 single point with band energies (3 atoms, 5×5×5 k-mesh, bands at 65 k-points): 18 s on 16 vCPUs (AMD EPYC).", "Together these used 24 vCPU-minutes."]}}